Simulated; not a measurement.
{"formula": "CaHg", "space_group": "Pm-3m", "property": "phonon-limited electrical resistivity", "method": {"name": "Harmonic phonons and their coupling to the electrons by linear response in PBEsol, with spin–orbit coupling, and then the Boltzmann equation, whose result our own script scales to the converged plasma energy", "program": "dft", "known_error": "In our tests on 16 heavy metals it gave 0.6 to 1.3 times the measured resistivities, and typically 0.85 times."}, "notes": ["The mesh of phonons stands for a supercell 16 Å wide. The electrons' smearing of 0.4 eV, with which the phonons were calculated, can hide a weak charge-density wave. For the sums over the Fermi surface, the phonons and their coupling were interpolated onto a much denser mesh.", "The wire is a square one along an edge of the cubic cell, whose walls scatter every electron diffusely. Wires in other directions may differ: in our two tests on cubic metals, they gave up to 7% more in NiAl, and about twice as much in ReO₃.", "In our tests on 19 superconductors, which were without spin–orbit coupling, λ in PBEsol missed the value inferred from experiment by a factor of 1.4 on average.", "It's in PBEsol since we don't run r²SCAN's linear response with spin–orbit coupling."], "caution": "Some of these results are doubtful; see the notes after them.", "values": {"resistivity_300K_microohm_cm": 18, "resistivity_rise_300K_percent_per_K": 0.34, "resistivity_77K_microohm_cm": 4.1, "resistivity_of_8nm_wire_along_best_of_three_axes_300K_microohm_cm": 24, "current_weighted_mean_free_path_300K_nm": 7.1, "drude_lifetime_300K_fs": 8.8, "electronic_thermal_conductivity_by_wiedemann_franz_300K_W_per_m_K": 41, "plasma_energy_eV": 5.6, "root_mean_square_fermi_speed_1e6_m_per_s": 0.71, "states_of_both_spins_at_fermi_level_per_eV_per_atom": 0.61, "electron_phonon_coupling_lambda": 0.4, "transport_electron_phonon_coupling": 0.49, "phonon_energy_below_which_half_of_the_transport_coupling_lies_meV": 5.8, "phonon_energy_below_which_half_of_the_resistivity_at_77K_lies_meV": 5.7}, "structure": {"cell": {"a": 3.755}, "sites": [["Ca", "1a", 0, 0, 0], ["Hg", "1b", 0.5, 0.5, 0.5]], "relaxed_in": "r²SCAN", "starting_structure": "a calculated one from the Materials Project"}, "ground_state": {"method": "r²SCAN", "program": "dft", "energy_above_hull_meV_per_atom": 0, "magnetic_order": "none"}, "notes_on_the_results": {"notes": ["A separate calculation in r²SCAN, without spin–orbit coupling, gave 11 μΩ cm at 300 K, so either value may be well off.", "The values aren't for the structure given, but for the one to which it relaxes again in PBEsol without spin–orbit coupling, where its volume is 2.8% smaller.", "In μΩ cm, the resistivity is 1207 times the transport coupling, λ_tr, over the square of the plasma energy in eV, times 0.99 for how fully 300 K excites the phonons, and times 0.95 for the rest: the current favours the states that scatter least, and the bands change within kT of the Fermi level. The rise with temperature and the value at 77 K are by Ziman's formula, which at 77 K lay 10 to 80% above the full Boltzmann equation in our tests.", "The mean free path isn't scaled to the converged plasma energy, and its convergence with the mesh for the Fermi surface wasn't checked. With an eighth of the points on the mesh for the Fermi surface, the resistivity comes out 1% higher, and the wire's differs by 1%. The full mesh's density of states is within 3% of the converged one. The phonons' own mesh wasn't refined. At q = (0.5, 0, 0) and q = (0.5, 0.5, 0) in the reciprocal axes of the cell that is given, where a distortion would double the primitive cell, the phonons are merely interpolated, so an instability there could be missed.", "The remaining notes are on the crystal's structure and ground state.", "Learned potentials relaxed some other structures of this formula and put them higher, and DFT didn't calculate them, so one may still be lower."]}, "run_times": {"this_property": ["PBEsol single point (2 atoms, 256 k-points): 4 s on 4 vCPUs (AMD EPYC).", "PBEsol relaxation, 2 runs (2 atoms, 4 steps): 8 s (13×13×13 k-mesh) and 8 s (4,394 k-points) on 4 vCPUs (AMD EPYC).", "PBEsol+SOC DFPT electron–phonon coupling with its ground state, Boltzmann resistivity and Eliashberg equations (2 atoms, 1,458 k-points, 54-point q-mesh, 21,296-point fine k- and q-mesh): 5.2 min on 60 vCPUs (Intel Xeon).", "Together these used 5.2 vCPU-hours."]}}